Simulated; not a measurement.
{"formula": "LiSr2TcO6", "space_group": "P2_1/c", "property": "electric field gradients and quadrupole couplings", "method": {"name": "r²SCAN", "program": "dft", "known_error": "In our tests on 74 crystals, 83 quadrupole couplings of various elements lay typically 10% from the measured ones, and within 25% four times in five, though small ones can be far off."}, "notes": ["The gradients are for atoms at rest. Vzz is the tensor's principal value of largest size. A coupling is the size of eQVzz/h, for the isotope's tabulated quadrupole moment Q (Stone, IAEA, INDC(NDS)-0833, 2021). A site's number counts its element's sites in the structure's order.", "The remaining notes are on the crystal's structure and ground state.", "The gap in r²SCAN is typically 20 to 30% too narrow, by our tests."], "caution": "Some of these results are doubtful; see the notes after them.", "values": {"sites": {"Li": {"Vzz_1e21_V_per_m2": 0.02, "asymmetry": 0.11, "Vzz_axis": "at 65° to its shortest bond (to O)", "isotope": "7Li", "quadrupole_coupling_size_MHz": 0.02, "highest_NQR_line_MHz": 0.01}, "Sr": {"Vzz_1e21_V_per_m2": -2.69, "asymmetry": 0.59, "isotope": "87Sr", "quadrupole_coupling_size_MHz": 19.9, "highest_NQR_line_MHz": 3.21}, "Tc": {"Vzz_1e21_V_per_m2": 0.55, "asymmetry": 0.6, "isotope": "99Tc", "quadrupole_coupling_size_MHz": 1.71, "highest_NQR_line_MHz": 0.277}, "O1": {"Vzz_1e21_V_per_m2": 0.68, "asymmetry": 0.94, "isotope": "17O", "quadrupole_coupling_size_MHz": 0.422, "highest_NQR_line_MHz": 0.113}, "O2": {"Vzz_1e21_V_per_m2": 0.69, "asymmetry": 0.63, "isotope": "17O", "quadrupole_coupling_size_MHz": 0.427, "highest_NQR_line_MHz": 0.12}, "O3": {"Vzz_1e21_V_per_m2": 0.78, "asymmetry": 0.63, "isotope": "17O", "quadrupole_coupling_size_MHz": 0.481, "highest_NQR_line_MHz": 0.135}}}, "structure": {"cell": {"a": 5.572, "b": 5.535, "c": 9.603, "beta": 125.4}, "sites": [["Li", "2a", 0, 0, 0], ["Sr", "4e", 0.2512, 0.0165, 0.7492], ["Tc", "2d", 0.5, 0, 0.5], ["O", "4e", 0.2159, 0.0043, 0.2636], ["O", "4e", 0.2691, 0.7166, 0.0247], ["O", "4e", 0.3103, 0.2417, 0.0246]], "relaxed_in": "r²SCAN", "starting_structure": "a calculated one from the Alexandria database"}, "ground_state": {"method": "r²SCAN", "program": "dft", "energy_above_hull_meV_per_atom": 0, "magnetic_order": "none"}, "notes_on_the_results": {"notes": ["Among the atoms of Li, Vzz lies along 2 different directions.", "Where the asymmetry is near 1, Vzz's sign and axis say little."]}, "run_times": {"this_property": ["r²SCAN single point with electric field gradients (20 atoms, 150 k-points): 11 s on 16 vCPUs (Intel Xeon)."]}}